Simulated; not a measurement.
{"formula": "ScNb3Ru4", "space_group": "Pmmm", "property": "optical response and colour of a metal", "method": {"name": "r²SCAN", "program": "dft", "known_error": "In our tests on 21 metals, its reflectance near 633 nm missed the measured one by 4 percentage points in the median, but by 19 to 28 in copper, TiN and AuAl₂, and in an earlier test by 38 in VN."}, "notes": ["The spectrum is that of independent particles, without local fields or spin–orbit coupling. The free electrons' damping isn't calculated, but taken as 0.1 eV. The transitions between bands are smeared by 0.1 eV, and their lifetimes, which would smooth peaks and dips, are left out.", "A reflectance is a flat surface's at normal incidence, and the colour is that of its mirror reflection in daylight. They and ε are means over polarisations. The film is free-standing and has that mean ε, and the sunlight is AM1.5G. The sphere is far smaller than the wavelength, and a value for a range is a mean over photon energy. The dip is the lowest clear local minimum from 390 to 750 nm, and its place is only rough.", "These are the figures of the magnetic order that is given, and can change much with that order. The plasma energy and colour can be far off if the moments are false.", "The lowest plasmon is taken as the first energy at which ε₁ rises through zero with an ε₂ under 2, or under 5 if that zero is sharp. The strongest peak of energy loss can lie far higher. Over 8 eV ε₁ often grazes zero, so the plasmon can be many eV wide, and another zero could have counted. Its energy hasn't been tested against measurement."], "caution": "The crystal's structure or ground state is in some doubt; see the notes after the results.", "structure": {"cell": {"a": 3.154, "b": 4.495, "c": 8.952}, "sites": [["Sc", "1a", 0, 0, 0], ["Nb", "1c", 0, 0, 0.5], ["Nb", "2r", 0, 0.5, 0.2496], ["Ru", "1f", 0.5, 0.5, 0], ["Ru", "1h", 0.5, 0.5, 0.5], ["Ru", "2s", 0.5, 0, 0.2551]], "relaxed_in": "r²SCAN", "starting_structure": "a calculated one from the Alexandria database"}, "values": {"unscreened_plasma_energy_of_free_electrons_eV": 4.46, "least_unscreened_plasma_energy_over_polarisations_eV": 3.35, "polarisation_of_plasmon_and_onset": "along a", "lowest_plasmon_eV": 10.41, "interband_onset_eV": null, "reflectance_percent": {"450 nm": 59, "550 nm": 58, "633 nm": 55, "650 nm": 54}, "permittivity_at_633_nm": {"ε1": 15, "ε2": 29}, "dip_in_reflectance": {"wavelength_nm": 750, "reflectance_percent": 52}, "interband_ε2": {"0.5 eV": 71, "0.75 eV": 40, "1 eV": 32, "1.25 eV": 27, "1.5 eV": 24, "2 eV": 29, "3 eV": 28, "5 eV": 16}, "colour_CIELAB": {"L*": 80, "a*": -1, "b*": -1, "C*": 2}, "sunlight_absorbed_by_an_opaque_piece_percent": 41, "daylight_through_a_10_nm_film_percent": 13, "width_of_hyperbolic_range_eV": 0.0, "absorption_of_a_small_sphere_in_water_um2_per_um3": {"400 to 700 nm": 7.7, "700 to 1350 nm": 4.5}, "mean_interband_ε2_from_800_to_2500_nm": 35}, "ground_state": {"method": "r²SCAN", "program": "dft", "energy_above_hull_meV_per_atom": 52, "magnetic_order": "ferromagnetic", "kind_of_order_is_decided_in_this_method": false}, "notes_on_the_results": {"notes": ["The free electrons' plasma energy is 4.46 eV (5.1 along a, 4.7 along b and 3.4 along c). The plasmon is given for light polarised along a, where the crystal conducts best. That polarisation's ε₁ first rises through zero at 1.19 eV, but with an ε₂ of 28 that is too damped to count as a plasmon. The lowest zero that is sharp, or has little loss, is the plasmon at 10.41 eV.", "Up to 8 eV, the mean ε₂ of the transitions between bands has a local peak of 33 at 2.3 eV. For light polarised along a, the ε₂ of the transitions between bands is already over 1 at 0.3 eV, the lowest energy that is looked at, so no onset is given. A clear window, in which it stays under 1 just above the plasmon, is looked for only where the plasmon lies under 5 eV.", "The absorption of a small sphere of it in water has no strong, clear peak between 0.5 and 5 eV, but rises to 31 μm² per μm³ by 5 eV. The sphere's plasmon needs ε₁ near −3.5 and a small ε₂.", "From 2.68 eV to 3.22 eV, ε₁ is negative for one polarisation and positive for another, and that is the widest of several such stretches. But to count as hyperbolic it has to be larger in size than ε₂ in both, and no such range is 0.05 eV wide. Within that stretch it comes nearest at 2.97 eV, where ε is 1.8 + 27i along a, −1.9 + 27i along b and 0.38 + 30i along c.", "The remaining notes are on the crystal's structure and ground state.", "The magnetic order is undecided, since the lowest states are too close to rank with confidence. DFT often gives a metal weak moments that the real one lacks, so this one's may not be real."]}, "run_times": {"this_property": ["r²SCAN single point with independent-particle optics (8 atoms, 704 k-points, 352-point k-mesh for the optics, 140 bands, k·p interpolation between the k-points, spin-polarised): 84 s on 16 vCPUs (AMD EPYC)."]}}